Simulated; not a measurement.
{"formula": "RbBr", "space_group": "Fm-3m", "property": "the optical frequencies, with the atoms that move in each", "method": {"name": "lattice dynamics at Γ, starting from the crystal as relaxed in BEEF-vdW", "program": "VASP 6.6.1", "run_in": "BEEF-vdW", "as_run": ["VASP calculated the vibrations at Γ from displacements in BEEF-vdW, for the relaxed crystal."], "in_general": "The harmonic frequencies at the zone centre of the primitive cell are calculated in the ground state's own method and magnetic order, for a metal or an insulator. They leave out the longitudinal shift, anharmonicity and the rest of the zone, so they can't show that a crystal is stable. Against 15 or more crystals' measurements, r²SCAN's and HSE06's highest frequency was typically 2 or 3% off, more if soft. Our DFT code gives the force constants, or VASP the forces on displaced atoms, from which our own scripts take them. The scripts impose the crystal's symmetry and the acoustic sum rule, and find the modes."}, "notes": ["VASP calculated the vibrations at Γ from displacements in BEEF-vdW, for the relaxed crystal."], "values": {"lowest_optical_vibration_at_Γ_in_cm⁻¹": 79, "highest_vibration_at_Γ_without_the_longitudinal_shift_in_cm⁻¹": 79}, "structure": {"cell": {"a": 7.091}, "sites": [["Rb", "4a", 0, 0, 0], ["Br", "4b", 0.5, 0.5, 0.5]], "relaxed_in": "BEEF-vdW", "starting_structure": "a measured one from the Crystallography Open Database"}, "notes_on_the_results": {"notes": ["Optical vibrations at Γ in cm⁻¹: 79 (×3). Its kinetic energy is 52% Br and 48% Rb. In a polar crystal these are the transverse frequencies.", "Each element's frequency in cm⁻¹, if one of its atoms moved in every primitive cell, all in step, with the other atoms held, as a root mean square over sites and directions: Rb 55 and Br 57. The root mean square of all the frequencies at Γ, with the three acoustic ones as zero, is 56 cm⁻¹."]}, "run_times": {"this_calculation": ["VASP, BEEF-vdW forces in one displaced cell for Γ phonons, 2 runs (2 atoms, 5×5×5 k-mesh): 48 to 52 s each on 16 vCPUs (AMD EPYC)."]}}